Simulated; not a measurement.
{"formula": "RbSF5", "space_group": "Pnma", "property": "electric field gradients and quadrupole couplings", "method": {"name": "r²SCAN", "program": "dft", "known_error": "In our tests on 74 crystals, 83 quadrupole couplings of various elements lay typically 10% from the measured ones, and within 25% four times in five, though small ones can be far off."}, "notes": ["The gradients are for atoms at rest. Vzz is the tensor's principal value of largest size. A coupling is the size of eQVzz/h, for the isotope's tabulated quadrupole moment Q (Stone, IAEA, INDC(NDS)-0833, 2021). A site's number counts its element's sites in the structure's order.", "The remaining notes are on the crystal's structure and ground state.", "The gap of a halide in r²SCAN is typically 25 to 35% too narrow, by our tests."], "values": {"sites": {"Rb": {"Vzz_1e21_V_per_m2": -1.42, "asymmetry": 0.59, "Vzz_axis": "at 50° to its shortest bond (to F)", "isotope": "87Rb", "quadrupole_coupling_size_MHz": 4.59, "highest_NQR_line_MHz": 2.43}, "S": {"Vzz_1e21_V_per_m2": -13.6, "asymmetry": 0.0, "isotope": "33S", "quadrupole_coupling_size_MHz": 22.9, "highest_NQR_line_MHz": 11.5}, "F1": {"Vzz_1e21_V_per_m2": 28.3, "asymmetry": 0.02}, "F2": {"Vzz_1e21_V_per_m2": 18.5, "asymmetry": 0.06}, "F3": {"Vzz_1e21_V_per_m2": 19.4, "asymmetry": 0.09}}}, "structure": {"cell": {"a": 9.845, "b": 6.105, "c": 7.652}, "sites": [["Rb", "4c", 0.1581, 0.25, 0.1515], ["S", "4c", 0.0951, 0.25, 0.651], ["F", "4c", 0.2508, 0.25, 0.7138], ["F", "8d", 0.0746, 0.0447, 0.8123], ["F", "8d", 0.1469, 0.0508, 0.5029]], "relaxed_in": "r²SCAN", "starting_structure": "a measured one from the Crystallography Open Database"}, "ground_state": {"method": "r²SCAN", "program": "dft", "energy_above_hull_meV_per_atom": 0, "magnetic_order": "none"}, "run_times": {"this_property": ["r²SCAN single point with electric field gradients (28 atoms, 80 k-points): 8 s on 16 vCPUs (AMD EPYC)."]}}